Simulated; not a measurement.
{"material": "GaN with Lu on 25% of the cation sites, stress-free", "series": ["GaN with 12 X on cation sites, in a cell of 48 formula units, stress-free: the element X changes", "GaN with n Lu on cation sites, in a cell of 48 formula units, stress-free: the number n changes"], "method": "Plane-wave PAW DFT in our DFT code, with static nuclei, in a neutral periodic cell of 48 formula units, Ga36Lu12N48. Structures were searched with the learned potential PET-MAD, which also proposed the steps, and relaxed on r²SCAN+rVV10's forces at the k-point (¼, ¼, ¼). Values in r²SCAN, PBEsol and LDA are each relaxed again in that functional, on its own lattice, and HSE06's are single points on the r²SCAN+rVV10 structures. Energies, gaps and charges are taken on four k-points that include Γ, after a search for lower electronic states, which also tries spin in the main method, and in the others if the gap is narrow. A gap is between the last filled and the first empty level there, a defect's included. The smooth cutoff is centred at 570 eV, or 510 eV in HSE06. The cell's size and c/a are free, and it keeps its hexagonal shape. The cations are in one fixed quasi-random arrangement. Coordinations are Hoppe's effective ones, with their weighted bond lengths. The dopants' and vacancies' sites aren't searched again in the reversed state, so it can differ in energy. Uniform reversal is a climbing elastic band on which the columns of atoms along c are held in step. The atoms are otherwise free. A barrier is its top over the starting state. That top wasn't tested for a second unstable direction, so a lower way may lie beside it. The polarisation is half the charge that a reversal moves along c, by Berry phases. Those phases, and the images' and the reversed state's energies, are at (¼, ¼, ¼). The steepest slope is the field along c at which the band's own path would run downhill throughout. Nothing is relaxed in a field, so it only estimates the intrinsic coercive field. Real films switch by nuclei and moving walls, at lower fields. The free path holds no atoms, and its barrier depends on the cell's size. It was searched with PET-MAD, on which its way between the saddles rests. The other methods have only the saddle that is highest in the main one.", "known_errors": ["The checks against measurements give mean differences, for r²SCAN+rVV10 unless another method is named. Our marks were set beforehand. A value's is in brackets, and changes between compositions or stresses have to be within 50% of their size, with 80% going the right way.", "The polarisation, against the remanent one of AlScN, AlBN, AlYN, AlGdN, GaScN and ZnMgO films: 7% off on 15 values (mark 10%); the changes are 37% off; 6 of 6 go the right way. This met our marks.", "The steepest slope of a uniform reversal's energy against its polarisation, in stress-free cells, against alloy films' coercive fields: 4.0 times as large on 9 values (mark 50%). This missed our marks. In clamped AlScN it's 6 times. Films switch by nuclei and moving walls.", "That slope's relative changes, against those of coercive fields: the changes are 39% off; 12 of 14 go the right way. This met our marks.", "Barriers have no measured values. Other dopants weren't checked, nor the effects of vacancies.", "VASP's r²SCAN+rVV10 differs by 1% on 6 barriers (of 228 meV per formula unit on average).", "In undoped crystals, on 24 barriers (of 409 meV per formula unit on average), the differences from the RPA are 3% for r²SCAN+rVV10, 4% for r²SCAN, 8% for PBEsol, 4% for LDA and 2% for HSE06.", "The free path is searched twice, the second time harder, and the lower sound one is kept. ", "Our DFT code warns that the Berry phases' mesh is coarse, but 2×2×4 k-points changed 7 polarisations by 0.2% at most.", "Another quasi-random arrangement of the dopants changed 12 uniform barriers by 4% on average, and 19 meV per formula unit at most."], "starting_state": {"r²SCAN+rVV10": {"a_A": 3.312, "c_A": 5.242, "c_over_a": 1.583, "mean_u": 0.3846, "least_and_most_buckling_of_a_column_A": [0.38, 0.69], "volume_per_cation_site_A3": 24.9, "by_element": {"Ga": {"coordination": 4.0, "bond_A": 1.962, "bader_charge_e": 1.64}, "Lu": {"coordination": 4.0, "bond_A": 2.166, "bader_charge_e": 1.95}, "N": {"coordination": 3.8, "bond_A": 1.993, "bader_charge_e": -1.72}}}, "gap_eV": {"r²SCAN+rVV10": 2.42, "HSE06": 3.23}}, "uniform_reversal": {"by the layered hexagonal structure": {"motion": "Each buckled layer flattens, and buckles the other way.", "barrier_meV_per_formula_unit": {"r²SCAN+rVV10": 297.7, "r²SCAN": 306.8, "PBEsol": 275.9, "LDA": 283.4, "HSE06": 306.0}, "polarisation_uC_per_cm2": {"r²SCAN+rVV10": 117.2, "r²SCAN": 116.9, "PBEsol": 117.3, "LDA": 119.6}, "steepest_slope_as_a_field_there_and_back_MV_per_cm": {"r²SCAN+rVV10": [27.6, 26.4], "r²SCAN": [27.9, 26.6], "PBEsol": [25.7, 24.8], "LDA": [26.4, 25.6]}, "reversed_state's_energy_meV_per_formula_unit": {"r²SCAN+rVV10": 6.5, "r²SCAN": 6.3, "PBEsol": 5.6, "LDA": 5.9}, "r²SCAN+rVV10": {"anions'_mean_travel_against_the_cations_A": 1.212, "effective_charge_of_an_anion_over_that_travel_e": -3.0, "images": {"charge_switched_uC_per_cm2": [0.0, 6.2, 15.3, 29.3, 51.4, 81.6, 117.1, 151.5, 181.4, 203.8, 218.3, 228.0, 234.3], "energy_meV_per_formula_unit": [0.0, 11.7, 47.5, 107.2, 186.0, 263.3, 297.4, 265.5, 191.0, 113.9, 54.8, 18.3, 6.5], "largest_force_left_eV_per_A": 0.04}}, "top": {"r²SCAN+rVV10": {"a_A": 3.456, "c_A": 4.678, "c_over_a": 1.354, "mean_u": 0.5003, "least_and_most_buckling_of_a_column_A": [-0.01, 0.01], "volume_per_cation_site_A3": 24.2, "by_element": {"Ga": {"coordination": 3.7, "bond_A": 1.98, "bader_charge_e": 1.66}, "Lu": {"coordination": 4.7, "bond_A": 2.202, "bader_charge_e": 1.96}, "N": {"coordination": 3.8, "bond_A": 2.024, "bader_charge_e": -1.74}}}, "gap_eV": {"r²SCAN+rVV10": 1.52, "HSE06": 2.32}}}}, "lowest_free_path_found": {"search": "PET-MAD relaxed 10 paths, towards 1 reversed state. The one that was kept, by its r²SCAN+rVV10 top, began as the route by the layered hexagonal structure, taken by single columns. It has 18 high summits in PET-MAD, of which r²SCAN+rVV10 refined 1.", "barrier_meV_per_formula_unit": {"r²SCAN+rVV10": 88.6, "r²SCAN": 83.1, "PBEsol": 83.0, "LDA": 88.9, "HSE06": 77.5}, "r²SCAN+rVV10": {"barrier_eV_per_cell": 4.25, "barrier_over_the_lowest_uniform_one": 0.3, "columns_at_the_top": {"under a fifth of the way": 13, "on their way": 1, "over four fifths of the way": 10}}, "top": {"r²SCAN+rVV10": {"a_A": 3.328, "c_A": 5.295, "c_over_a": 1.591, "mean_u": 0.4896, "least_and_most_buckling_of_a_column_A": [-0.7, 0.72], "volume_per_cation_site_A3": 25.4, "by_element": {"Ga": {"coordination": 3.9, "bond_A": 1.954, "bader_charge_e": 1.64}, "Lu": {"coordination": 4.0, "bond_A": 2.177, "bader_charge_e": 1.96}, "N": {"coordination": 3.7, "bond_A": 1.987, "bader_charge_e": -1.72}}}, "gap_eV": {"r²SCAN+rVV10": 2.12, "HSE06": 2.92}}}, "changes": {"from": "GaN, stress-free", "the barrier to uniform reversal by the layered hexagonal structure, in meV per formula unit": {"r²SCAN+rVV10": -192.5, "r²SCAN": -188.6, "PBEsol": -192.2, "LDA": -203.6, "HSE06": -183.7, "methods_agree_on_the_sign": "yes"}, "the barrier on the lowest free path found, in meV per formula unit": {"r²SCAN+rVV10": -37.6, "r²SCAN": -36.9, "PBEsol": -35.5, "LDA": -37.7, "HSE06": -38.9, "methods_agree_on_the_sign": "yes"}, "the polarisation that reverses by the layered hexagonal structure, in μC/cm²": {"r²SCAN+rVV10": -17.0, "r²SCAN": -16.6, "PBEsol": -16.4, "LDA": -17.0, "methods_agree_on_the_sign": "yes"}}, "r²SCAN+rVV10_structure_at_the_top_by_the_layered_hexagonal_structure": {"cell_A": [[10.368, 0.0, 0.0], [0.0, 11.972, 0.0], [0.0, 0.0, 9.356]], "fractional_positions": {"Ga": "0.9945 0.0077 0.9685; 0.1550 0.2548 0.9695; 0.9994 0.1629 0.2262; 0.1633 0.4128 0.2184; 0.9946 0.0007 0.4735; 0.1538 0.2509 0.4717; 0.9910 0.1698 0.7162; 0.1516 0.4179 0.7209; 0.9966 0.4986 0.9715; 0.0032 0.6705 0.2275; 0.1569 0.9214 0.2211; 0.9948 0.5003 0.4695; 0.1583 0.7525 0.4718; 0.9931 0.6662 0.7144; 0.1563 0.9196 0.7203; 0.3264 0.1725 0.2218; 0.4986 0.4094 0.2253; 0.5079 0.2462 0.4724; 0.3313 0.4961 0.9692; 0.5061 0.7418 0.9656; 0.5042 0.9215 0.2220; 0.5082 0.7519 0.4757; 0.5076 0.9142 0.7200; 0.8390 0.2520 0.9708; 0.6725 0.1593 0.2260; 0.6733 0.9974 0.4731; 0.8323 0.2467 0.4720; 0.6759 0.1634 0.7204; 0.8387 0.4181 0.7186; 0.6714 0.5044 0.9706; 0.8355 0.7473 0.9699; 0.8418 0.9180 0.2278; 0.6728 0.4987 0.4717; 0.8382 0.7522 0.4713; 0.6807 0.6715 0.7160; 0.8389 0.9164 0.7144", "Lu": "0.1515 0.7518 0.9691; 0.3300 0.9995 0.9732; 0.5064 0.2527 0.9822; 0.3329 0.9972 0.4678; 0.3251 0.1739 0.7186; 0.5118 0.4187 0.7201; 0.3338 0.6673 0.2207; 0.3260 0.4890 0.4678; 0.3331 0.6704 0.7183; 0.6768 0.9923 0.9701; 0.8361 0.4123 0.2233; 0.6712 0.6704 0.2255", "N": "0.9987 0.0040 0.2230; 0.1593 0.2482 0.2213; 0.9971 0.1625 0.4736; 0.1432 0.4085 0.4643; 0.9964 0.0059 0.7192; 0.1418 0.2598 0.7207; 0.9957 0.1701 0.9691; 0.1618 0.4191 0.9757; 0.0129 0.5104 0.2210; 0.1570 0.7605 0.2192; 0.0002 0.6637 0.4742; 0.1490 0.9122 0.4692; 0.9966 0.5037 0.7200; 0.1494 0.7576 0.7216; 0.9809 0.6552 0.9679; 0.1482 0.9281 0.9722; 0.3325 0.0041 0.2227; 0.5009 0.2431 0.2270; 0.3294 0.1825 0.4720; 0.5167 0.4089 0.4745; 0.3312 0.9891 0.7196; 0.5175 0.2404 0.7255; 0.3167 0.1794 0.9695; 0.5031 0.4306 0.9694; 0.3328 0.4817 0.2226; 0.5013 0.7662 0.2275; 0.3306 0.6762 0.4709; 0.5167 0.9126 0.4771; 0.3173 0.4892 0.7160; 0.5202 0.7522 0.7140; 0.3408 0.6602 0.9692; 0.5011 0.8983 0.9652; 0.6713 0.9962 0.2243; 0.8355 0.2346 0.2347; 0.6679 0.1607 0.4674; 0.8334 0.4160 0.4731; 0.6743 0.9996 0.7194; 0.8310 0.2529 0.7084; 0.6878 0.1699 0.9785; 0.8349 0.4140 0.9692; 0.6526 0.4917 0.2182; 0.8506 0.7590 0.2337; 0.6717 0.6635 0.4723; 0.8350 0.9174 0.4726; 0.6888 0.5120 0.7247; 0.8379 0.7549 0.7078; 0.6728 0.6680 0.9698; 0.8522 0.9046 0.9698"}}, "run_times": ["one route's r²SCAN+rVV10 relaxations and elastic bands in our DFT code, with starts and steps from PET-MAD (96 atoms): 907 s on 4 vCPUs (AMD EPYC).", "a search for paths with PET-MAD, and its r²SCAN+rVV10 saddles in our DFT code, 2 runs (96 atoms): 1,736 to 3,429 s each on 16 vCPUs (AMD EPYC).", "r²SCAN+rVV10 single points in our DFT code, with a search for lower electronic states and Bader charges (96 atoms): 329 s on 16 vCPUs (AMD EPYC).", "the phases, bands and saddle relaxed again in r²SCAN, in our DFT code, with steps from PET-MAD (96 atoms): 725 s on 8 vCPUs (AMD EPYC).", "r²SCAN single points in our DFT code, with a search for lower electronic states (96 atoms): 103 s on 16 vCPUs (AMD EPYC).", "the phases, bands and saddle relaxed again in PBEsol, in our DFT code, with steps from PET-MAD (96 atoms): 483 s on 8 vCPUs (AMD EPYC).", "PBEsol single points in our DFT code, with a search for lower electronic states (96 atoms): 78 s on 16 vCPUs (AMD EPYC).", "the phases, bands and saddle relaxed again in LDA, in our DFT code, with steps from PET-MAD (96 atoms): 632 s on 8 vCPUs (AMD EPYC).", "LDA single points in our DFT code, with a search for lower electronic states (96 atoms): 78 s on 16 vCPUs (AMD EPYC).", "HSE06 single points in our DFT code, with a search for lower electronic states (96 atoms): 53 s on one H200.", "r²SCAN+rVV10 single points in our DFT code, with a search for lower electronic states and Berry phases (96 atoms): 98 s on 16 vCPUs (AMD EPYC).", "r²SCAN single points in our DFT code, with a search for lower electronic states and Berry phases (96 atoms): 124 s on 16 vCPUs (AMD EPYC).", "PBEsol single points in our DFT code, with a search for lower electronic states and Berry phases (96 atoms): 126 s on 16 vCPUs (AMD EPYC).", "LDA single points in our DFT code, with a search for lower electronic states and Berry phases (96 atoms): 101 s on 16 vCPUs (AMD EPYC)."]}